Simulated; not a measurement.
{"material": "amorphous SiO₂/largely crystalline HfO₂ with an oxide layer of 75% Zr and 25% B", "family": "dipole layers between amorphous silica and largely crystalline hafnia", "design": {"dopant": "B", "codopant": "Zr", "share": 75}, "added_cations_1e14_per_cm2": {"B": 1.81, "Zr": 5.44}, "method": "Learned potentials made this structure. NEP89 quenched the two films, and PET-MAD relaxed them, and then, with every mass set to 25 u, melted the middle of the stack at 5000 K, held it at 3200 K for 4.5 ps, cooled it to 1400 K in 9 ps and then to 100 K, and relaxed it. r²SCAN at 500 eV (PAW, Γ point, dipole correction) then relaxed it for up to 12 steps, towards 0.12 eV/Å. Atoms tagged 0 stayed where the potentials put them, and those tagged 2 moved as one body. The undoped stacks' and crystalline oxides' values were calculated beforehand in the DFT code, with the same PAW files. A threshold shift is the vacuum step of a blank, which is the same stack with a layer of HfO₂, less this stack's.", "check_against_measurements": "This method missed its check: for six elements, differences between mean shifts were 0.32 V off, where 0.25 was allowed and predicting no change gives 0.44. That supports a large change's direction, and not its size. The other quantities are unchecked. No measured shift was compared for B. No measured shift was compared for Zr.", "limits": "There is no silicon channel, gate metal or fixed charge, and the layer was put at the interface by hand. The potentials have no explicit long-range electrostatics. PET-MAD's energies favour large dipoles more than r²SCAN's do, so it probably exaggerates differences between layers. The slab's free faces can set its gap. The melt's height is fixed by an assumed volume for each oxide, which the added thickness mostly repeats.", "note": "This is one small glass. Its step scatters from glass to glass by 0.6 to 1.2 V, depending on the layer, so only the mean of many is a prediction. A state's shares are as the DFT code divides it among the atoms, and another division would give other shares.", "zero_of_the_shifts": "The blank only adds HfO₂ to HfO₂, which should shift nothing, yet its vacuum step lies 0.26 ± 0.05 V from that of the stack with no layer, for an unknown cause. So the zero of these shifts is unsure by about that much, and those from the blank were mostly more negative than the measured ones. This layer's mean shift is negative from the blank and positive from the stack with no layer, so the calculation doesn't show which way it moves a threshold.", "threshold_shift_of_all_cells_V": {"mean": -0.106, "standard_error": 0.074, "cells": 128, "mean_from_the_stack_with_no_layer": 0.158}, "r2SCAN": {"vacuum_step_hafnia_less_silica_eV": -1.58, "slab_gap_eV": 3.822, "highest_filled_state_shares": {"Si": 0.0, "O": 0.95, "Hf": 0.04, "Zr": 0.01, "B": 0.0}, "lowest_empty_state_shares": {"Si": 0.01, "O": 0.34, "Hf": 0.1, "Zr": 0.56, "B": 0.0}, "threshold_shift_V": 0.207, "largest_force_left_eV_per_angstrom": 0.105, "dopants": {"B": {"effective_coordination_number": 3.27, "oxygen_bond_angstrom": 1.429, "share_of_its_oxygens_on_Si": 0.0, "share_of_its_oxygens_on_Hf": 1.0}, "Zr": {"effective_coordination_number": 5.49, "oxygen_bond_angstrom": 2.097, "share_of_its_oxygens_on_Si": 0.4, "share_of_its_oxygens_on_Hf": 0.56}}, "Si_O_Si_bridges": 42, "oxygens_on_one_Si": 12, "O_O_bonds": 0}, "structure_from_the_learned_potentials": {"cell_angstrom": [10.5, 10.5, 29.0], "elements": "Si Si Si O Si O Si O O O O Si Si Si Si O O Si O Si Si O O Si O Si O O Si O O Si O Si O Si Si O Si Si Si O O O O O O O O Si O O O O Si O O O O O O O O O O O O O O O O O O Hf Hf O O O O O O O O O Hf O O O O O O O O Hf O O O Hf O Hf O O Hf O Hf Hf Hf O O O Hf O O Hf Hf O O Hf O O Hf Hf O O O Hf Hf O O Hf Hf O Hf O O O O Hf Hf O O Hf O O Zr O O O Zr Zr O O Zr O O O O Zr B O O B O Zr O O O", "tags": "10111100011101110101110110100110100001000111000001010100100100000101011121111211211122212221211122121122112222222211222211212111121121211212122111111111111111111111111", "positions_angstrom": [[2.648, 7.061, 11.637], [4.583, 10.281, 6.306], [5.366, 6.063, 11.192], [9.95, 10.276, 12.139], [7.04, 9.037, 15.626], [8.087, 3.793, 10.391], [7.96, 3.932, 8.692], [3.571, 0.845, 5.548], [2.392, 4.998, 7.81], [9.562, 10.127, 17.681], [5.732, 6.859, 9.84], [8.244, 6.462, 11.792], [2.43, 1.911, 6.065], [3.376, 0.746, 11.609], [4.8, 3.011, 10.664], [3.054, 0.578, 10.017], [4.439, 0.126, 7.909], [0.363, 5.686, 13.409], [9.932, 1.533, 7.564], [7.496, 3.041, 11.784], [9.642, 1.179, 11.37], [4.281, 6.882, 12.128], [4.771, 2.489, 9.087], [9.736, 8.695, 12.008], [4.768, 4.616, 10.816], [3.667, 1.329, 8.711], [2.863, 6.653, 10.066], [2.744, 3.464, 5.637], [8.448, 7.494, 6.863], [8.298, 9.894, 15.067], [2.136, 0.573, 12.652], [3.612, 7.319, 6.593], [3.636, 2.388, 11.627], [7.721, 10.218, 6.125], [0.664, 5.128, 5.944], [2.115, 6.365, 8.642], [6.062, 6.389, 8.332], [0.363, 2.174, 11.627], [2.249, 4.91, 6.185], [8.604, 1.15, 8.418], [9.87, 1.815, 5.961], [1.522, 0.281, 18.223], [10.386, 8.247, 10.584], [8.406, 1.78, 12.192], [9.361, 3.34, 5.623], [0.924, 1.578, 5.496], [7.606, 2.42, 8.233], [9.434, 7.773, 8.141], [8.337, 8.736, 5.822], [9.889, 7.13, 9.519], [4.711, 6.505, 7.471], [4.59, 10.323, 12.152], [7.852, 10.403, 7.737], [7.204, 3.706, 13.244], [9.651, 4.77, 6.367], [9.295, 4.494, 7.939], [0.6, 6.166, 9.151], [6.132, 10.405, 5.779], [3.072, 6.178, 5.537], [8.656, 6.342, 10.216], [4.128, 8.732, 6.007], [7.008, 7.414, 7.557], [8.808, 6.131, 6.032], [6.715, 4.896, 8.321], [2.352, 7.602, 7.603], [1.561, 6.085, 12.356], [8.712, 0.802, 5.381], [2.455, 8.615, 12.004], [2.51, 1.845, 7.692], [9.135, 0.82, 9.886], [6.736, 5.966, 12.042], [9.382, 5.72, 12.688], [8.715, 1.726, 23.545], [3.674, 6.93, 19.281], [8.708, 10.279, 19.519], [2.285, 2.066, 19.791], [2.393, 5.199, 19.068], [8.685, 3.477, 21.591], [0.584, 0.571, 14.723], [2.809, 7.82, 14.303], [1.031, 8.712, 23.619], [4.716, 8.823, 19.818], [8.434, 4.622, 16.591], [3.45, 5.414, 14.949], [4.84, 5.214, 22.075], [8.719, 8.718, 23.555], [8.682, 10.465, 21.599], [0.823, 6.665, 17.823], [5.96, 3.468, 21.779], [3.47, 1.719, 23.557], [8.688, 6.976, 21.59], [4.739, 1.588, 19.879], [0.715, 6.97, 21.79], [3.911, 3.453, 19.467], [5.896, 4.741, 16.092], [1.804, 4.768, 16.74], [3.471, 8.709, 23.545], [7.429, 6.967, 23.172], [9.756, 1.528, 19.882], [10.095, 5.222, 22.077], [4.017, 0.258, 17.654], [6.037, 3.443, 18.472], [7.424, 3.472, 23.171], [3.436, 6.948, 21.597], [6.171, 8.716, 18.271], [3.171, 0.058, 19.502], [10.095, 8.717, 22.088], [3.43, 10.471, 21.6], [3.431, 3.458, 21.592], [3.469, 5.205, 23.551], [10.096, 1.72, 22.084], [1.028, 1.72, 23.614], [1.026, 5.22, 23.609], [7.427, 10.469, 23.179], [5.788, 1.49, 17.605], [7.609, 8.292, 19.776], [0.708, 3.47, 21.793], [2.18, 10.466, 23.189], [6.28, 8.715, 23.603], [0.709, 10.467, 21.805], [10.344, 4.176, 16.081], [6.815, 5.197, 17.898], [6.274, 5.218, 23.601], [10.098, 8.833, 19.919], [8.716, 5.226, 23.542], [2.257, 6.698, 15.903], [3.924, 3.743, 15.787], [0.44, 2.188, 16.786], [3.632, 2.862, 17.559], [2.179, 6.962, 23.182], [0.738, 8.7, 18.162], [2.277, 8.635, 19.431], [4.839, 1.719, 22.081], [6.862, 0.15, 18.87], [6.277, 1.725, 23.604], [7.692, 1.817, 16.742], [6.13, 8.497, 14.388], [4.847, 8.713, 22.079], [0.658, 2.323, 18.769], [5.954, 10.469, 21.795], [9.323, 2.714, 14.939], [2.179, 3.466, 23.18], [5.961, 6.964, 21.781], [4.692, 5.219, 20.038], [1.08, 2.173, 13.537], [8.033, 5.923, 19.491], [0.029, 8.116, 13.286], [6.079, 9.988, 16.578], [9.304, 0.83, 15.993], [7.219, 3.368, 15.244], [8.247, 8.072, 12.092], [1.387, 9.066, 16.166], [4.436, 8.844, 13.499], [5.464, 2.298, 15.633], [3.438, 10.154, 14.777], [0.675, 4.112, 13.822], [0.219, 4.295, 18.367], [1.492, 9.34, 13.858], [8.072, 7.049, 20.178], [3.397, 7.312, 17.363], [0.317, 6.131, 15.0], [1.32, 5.259, 18.109], [7.384, 7.923, 16.772], [2.481, 0.578, 16.268], [2.625, 2.338, 14.978], [6.137, 2.382, 11.246], [5.623, 6.763, 18.368]]}, "structure_after_r2SCAN": {"cell_angstrom": [10.5, 10.5, 29.0], "elements": "Si Si Si O Si O Si O O O O Si Si Si Si O O Si O Si Si O O Si O Si O O Si O O Si O Si O Si Si O Si Si Si O O O O O O O O Si O O O O Si O O O O O O O O O O O O O O O O O O Hf Hf O O O O O O O O O Hf O O O O O O O O Hf O O O Hf O Hf O O Hf O Hf Hf Hf O O O Hf O O Hf Hf O O Hf O O Hf Hf O O O Hf Hf O O Hf Hf O Hf O O O O Hf Hf O O Hf O O Zr O O O Zr Zr O O Zr O O O O Zr B O O B O Zr O O O", "tags": "10111100011101110101110110100110100001000111000001010100100100000101011121111211211122212221211122121122112222222211222211212111121121211212122111111111111111111111111", "positions_angstrom": [[2.804, 7.222, 11.53], [4.583, 10.281, 6.306], [5.487, 6.125, 11.18], [10.124, 10.318, 12.143], [7.486, 9.157, 15.292], [8.16, 3.792, 10.354], [7.96, 3.932, 8.692], [3.571, 0.845, 5.548], [2.392, 4.998, 7.81], [10.048, 10.2, 17.377], [5.836, 6.915, 9.828], [8.344, 6.546, 11.822], [2.43, 1.911, 6.065], [3.414, 0.85, 11.542], [4.833, 3.089, 10.625], [3.004, 0.619, 9.992], [4.439, 0.126, 7.909], [0.532, 5.967, 13.321], [9.932, 1.533, 7.564], [7.571, 3.02, 11.703], [9.685, 1.175, 11.348], [4.419, 7.033, 12.019], [4.771, 2.489, 9.087], [9.907, 8.737, 11.985], [4.864, 4.694, 10.788], [3.667, 1.329, 8.711], [2.953, 6.717, 9.988], [2.744, 3.464, 5.637], [8.448, 7.494, 6.863], [8.756, 10.013, 14.754], [2.209, 0.694, 12.594], [3.612, 7.319, 6.593], [3.632, 2.501, 11.548], [7.721, 10.218, 6.125], [0.664, 5.128, 5.944], [2.115, 6.365, 8.642], [6.062, 6.389, 8.332], [0.334, 2.262, 11.597], [2.249, 4.91, 6.185], [8.604, 1.15, 8.418], [9.87, 1.815, 5.961], [2.031, 0.427, 17.814], [10.462, 8.307, 10.521], [8.382, 1.694, 12.119], [9.361, 3.34, 5.623], [0.924, 1.578, 5.496], [7.606, 2.42, 8.233], [9.434, 7.773, 8.141], [8.337, 8.736, 5.822], [9.924, 7.157, 9.514], [4.711, 6.505, 7.471], [4.719, 10.507, 11.986], [7.852, 10.403, 7.737], [7.426, 3.79, 13.119], [9.651, 4.77, 6.367], [9.295, 4.494, 7.939], [0.618, 6.161, 9.178], [6.132, 10.405, 5.779], [3.072, 6.178, 5.537], [8.707, 6.382, 10.243], [4.128, 8.732, 6.007], [7.008, 7.414, 7.557], [8.808, 6.131, 6.032], [6.715, 4.896, 8.321], [2.352, 7.602, 7.603], [1.733, 6.234, 12.238], [8.712, 0.802, 5.381], [2.598, 8.781, 11.859], [2.51, 1.845, 7.692], [9.178, 0.792, 9.869], [6.831, 6.062, 12.068], [9.511, 5.827, 12.696], [9.303, 1.844, 23.193], [4.188, 7.065, 18.959], [9.26, 10.41, 19.211], [2.783, 2.071, 19.623], [2.926, 5.284, 18.802], [9.273, 3.595, 21.238], [1.067, 0.709, 14.756], [3.161, 7.975, 14.09], [1.619, 8.83, 23.266], [5.264, 8.937, 19.484], [8.773, 4.684, 16.382], [3.754, 5.563, 14.614], [5.428, 5.333, 21.723], [9.307, 8.837, 23.202], [9.27, 10.584, 21.246], [1.304, 6.775, 17.687], [6.548, 3.586, 21.426], [4.058, 1.837, 23.205], [9.276, 7.095, 21.237], [5.269, 1.698, 19.507], [1.303, 7.089, 21.437], [4.352, 3.557, 19.14], [6.23, 4.904, 15.858], [2.204, 4.918, 16.499], [4.059, 8.828, 23.193], [8.017, 7.086, 22.819], [10.319, 1.65, 19.539], [10.683, 5.341, 21.724], [4.529, 0.384, 17.355], [6.315, 3.537, 18.104], [8.012, 3.59, 22.819], [4.024, 7.066, 21.245], [6.742, 8.832, 17.964], [3.665, 0.172, 19.174], [10.683, 8.836, 21.736], [4.018, 10.59, 21.248], [4.019, 3.577, 21.239], [4.057, 5.324, 23.199], [10.684, 1.838, 21.731], [1.616, 1.839, 23.261], [1.614, 5.339, 23.257], [8.015, 10.588, 22.827], [6.272, 1.536, 17.399], [8.182, 8.401, 19.437], [1.296, 3.588, 21.44], [2.768, 10.584, 22.836], [6.868, 8.834, 23.25], [1.297, 10.586, 21.453], [10.705, 4.34, 15.868], [7.182, 5.306, 17.665], [6.862, 5.337, 23.248], [10.635, 8.959, 19.615], [9.304, 5.345, 23.19], [2.575, 6.856, 15.669], [4.207, 3.999, 15.586], [0.771, 2.424, 16.568], [3.658, 2.898, 17.296], [2.767, 7.08, 22.83], [1.226, 8.813, 17.86], [2.8, 8.778, 19.111], [5.427, 1.838, 21.729], [7.406, 0.26, 18.603], [6.865, 1.843, 23.252], [8.095, 1.95, 16.463], [6.475, 8.703, 14.106], [5.435, 8.832, 21.726], [1.236, 2.496, 18.492], [6.542, 10.587, 21.442], [9.775, 2.756, 14.619], [2.767, 3.584, 22.828], [6.549, 7.083, 21.428], [5.268, 5.319, 19.665], [1.19, 2.388, 13.415], [8.488, 6.025, 19.179], [0.277, 8.095, 13.193], [6.592, 10.115, 16.301], [9.72, 0.931, 15.76], [7.503, 3.468, 15.077], [8.406, 8.154, 12.113], [1.588, 8.838, 15.843], [4.721, 9.022, 13.31], [5.735, 2.434, 15.505], [3.729, 10.32, 14.602], [0.922, 4.357, 13.704], [0.702, 4.456, 18.228], [1.734, 9.437, 13.792], [8.614, 7.155, 19.854], [3.825, 7.397, 17.058], [0.558, 6.289, 14.945], [1.782, 5.391, 17.913], [7.854, 8.016, 16.401], [3.03, 1.032, 16.004], [2.968, 2.639, 14.668], [6.153, 2.458, 11.24], [6.086, 6.93, 18.024]]}, "run_times": ["melt and quench of 2 cells with the learned potential PET-MAD, 64 runs (167 atoms): 2,121 to 6,222 s each on 4 vCPUs (AMD EPYC, Intel Xeon).", "r²SCAN relaxation, 128 runs (167 atoms): 126 to 1,137 s each on 16 vCPUs (AMD EPYC, Intel Xeon).", "HSE06 single point, 4 runs (167 atoms): 639 to 1,405 s each on 16 vCPUs (AMD EPYC, Intel Xeon)."]}